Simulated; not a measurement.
{"formula": "Zr2Mn3Al", "space_group": "C2/m", "property": "magnetic ground state among collinear orders", "method": {"name": "r²SCAN", "program": "dft", "known_error": "On metals of V to Ni other than oxides and halides in our tests, it told rightly whether a magnet has a net moment or is an antiferromagnet in 82 of 96, made strong magnets' net moments 14% too large on average, and gave moments to 13 of 22 that have no magnetic order. Its competing phases and elements may have used any of our builds. Put on one zero, their energies agreed within 0.13 meV per atom in nine of ten, but about one magnetic run in fifty ended in another state."}, "notes": ["The moments are spins alone, and a site's is that within a sphere whose radius is about 0.4 of its atom's shortest bond.", "A label such as Mn2 counts that element's sites, in the structure's order.", "Plain r²SCAN's moments in the antiferromagnetic metals that we tested were about right where the measured ones are large, but 1 to 2 μB too high where those are about 2 μB or less. Plain r²SCAN also gives moments, small or large, to many metals that have no magnetic order.", "r²SCAN's large moments on Mn made several metals' volumes over 5% too large in our tests."], "caution": "Some of these results are doubtful; see the notes after them.", "structure": {"cell": {"a": 8.868, "b": 5.33, "c": 5.23, "beta": 124.74}, "sites": [["Zr", "4i", 0.3823, 0, 0.6379], ["Mn", "2a", 0, 0, 0], ["Mn", "4e", 0.25, 0.25, 0], ["Al", "2c", 0, 0, 0.5]], "relaxed_in": "r²SCAN", "starting_structure": "a calculated one from the Alexandria database"}, "values": {"magnetic_order": "antiferromagnetic", "kind_of_order_is_decided_in_this_method": true, "net_moment_μB_per_formula_unit": 0.0, "site_moments_μB": {"Zr": [0.19, -0.19], "Mn2": [3.28, -3.28], "Mn1": [3.43, -3.43]}, "list_of_orders": [{"order": "the ground state's order (spins opposed in 2/3 of the Mn–Mn pairs at 2.66 Å, 1/3 at 4.51 Å and 2/3 at 4.61 Å)", "energy_meV_per_magnetic_atom": -30}, {"order": "spins opposed in 2/3 of the Mn–Mn pairs at 2.66 Å, 2/3 at 4.51 Å and 1/3 at 4.61 Å", "energy_meV_per_magnetic_atom": -14.4}, {"order": "spins opposed in 2/3 of the Mn–Mn pairs at 2.66 Å, 2/3 at 4.51 Å and 2/3 at 4.61 Å", "energy_meV_per_magnetic_atom": -11.3}, {"order": "parallel spins on Mn with Zr opposed", "energy_meV_per_magnetic_atom": 0}]}, "ground_state": {"method": "r²SCAN", "program": "dft", "energy_above_hull_meV_per_atom": null}, "notes_on_the_results": {"notes": ["By their coarse meshes of k-points, the list's energies can be several meV off.", "Spins are opposed in all of the Mn1–Mn2 pairs at 2.59 Å and in none of the Mn2–Mn2 pairs at 2.67 Å.", "This is the lowest state found from 14 collinear starts. The list's distances and energies, per Mn, are from rougher runs with fewer k-points, on the structure relaxed from parallel spins. With the two compared states relaxed and with the full k-points, this state lies 78 meV per Mn below the state whose large Mn spins are parallel. The list leaves out further states, from +15.2 up.", "By our own fit to the orders' energies, the Mn–Mn pairs at 2.66 Å favour opposed spins, yet this order has 1/3 of them parallel. So a non-collinear order, which this search leaves out, is likely to be lower.", "This order ends lower than in the list, after a relaxation that strains the crystal by up to 3.9% and shifts atoms by up to 0.08 Å.", "The starting and relaxed structures are both distorted forms of one more symmetric crystal, but about different axes of it. The given structure, and any values by direction, are those of one domain of that distortion. A mixture of domains, or warmth, could average the distortion out."]}}